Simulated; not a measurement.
{"film": "Ir", "face": "Ir(111)", "precursor": "Ir(hfac)(CO)2", "co_reactants": ["CH3CH(CH3)OH"], "abbreviations": {"Hhfac": "hexafluoroacetylacetone (enol), C5H2O2F6", "hfac": "hexafluoroacetylacetonate, C5HO2F6"}, "about": "A calculated cycle of thermal atomic layer deposition (ALD), in growth on one face of the film itself, so it says nothing of nucleation on another material. Its values are calculated, and use a measurement only where they say so. The precursor and the process may never have been tried, and volatility wasn't calculated. * marks an adsorbed species, (g) a gas and (s) a solid. Formulas show which atoms are joined, and no multiple bonds.", "caveat": "In rev-vdW-DF2's tests of this slab with Cl, CO and an adatom, a finer k-mesh than the energies' moved an energy of adsorption by up to 0.02 eV (1.0%), a wider cell (where the site was the same) by 0.05 eV (2.3%), and more held layers by 0.06 eV (2.9%), where the percentages are of those energies' mean size.", "series": ["Thermal ALD on Ir(111) with CH3CH(CH3)OH, in which the metal's precursor changes", "Thermal ALD on Ir(111) from Ir(hfac)(CO)2, in which the co-reactant changes", "Thermal ALD from Ir(hfac)(CO)2 and CH3CH(CH3)OH, in which the film or its face changes"], "conditions": "Ir(hfac)(CO)2 at 10 Pa for 2 s, then CH3CH(CH3)OH at 100 Pa for 10 s, each followed by 5 s in vacuum.", "method": {"slab": "The slab was cut from the crystal at rev-vdW-DF2's lattice (a = 3.859 Å), and is 11.1 Å thick, with its lowest 67% of atoms held.", "dft": "Plane-wave PAW DFT in our DFT code. Each adsorbed fragment and each step was calculated alone on a slab about 11 to 14 Å wide. Learned potentials proposed poses and paths, and rev-vdW-DF2 gave the structures and the adsorbates' harmonic vibrations. r²SCAN+rVV10, optB88-vdW and RPBE are single points on those. optB88-vdW is close kin to rev-vdW-DF2, so their agreement shows little. RPBE has no dispersion, and can leave a molecule unbound on those structures, which acts as a false barrier to its landing, so its kinetics means little for bulky precursors.", "network": "The steps were listed by rule: the loss of each ligand, the scissions of small fragments, chosen transfers of H and of ligands, and the ways to volatile products. A step outside that list may be faster. A metal complex or silane that any of our cycles doses is taken only in the pose in which it lands, even where a step makes it on the face. Some have a form that is lower by 0.2 to about 2 eV, so such a step can be far too slow. A larger ligand breaks down only by the one or two routes that a rough search with the learned potential PET-MAD found easiest, and takes H in one order. That choice matters: for one Ru precursor, adding other cycles' carbon fragments cut the growth 7 to 600 times, and the precursor's own deposition thousands of times.", "rates": "Harmonic transition-state theory, on the adsorbates' own modes less a saddle's lowest, with those under 50 cm⁻¹ raised to that, and ideal gases with their full entropy. There's no tunnelling, and equivalent paths count once. Diffusion and a molecule's landing in its adsorbed state are assumed to have no barrier. An atom joins or leaves a solid, with no barrier, as a bare adatom. On a flat face a lone one usually lies well above the solid, so the last ligand may leave more easily at a real step or island. A metal atom can also do so with one of the face's O, as at a kink, and in a further run with one halogen. Either can give etching, which may or may not be real. Where DFT's layers of a compound film's own elements, or of Al or Zn, gather into islands, atoms also pass straight between those and the solids, which can speed etching as well as growth, though a step's values are a lone adatom's. Other atoms first have to leave theirs.", "simulation": "Our own mean-field rate equations, with 15 sites a nm² and nothing fitted to measurements, ran from the clean face for up to 100 cycles. Residues can go on building up for thousands, so even a growth that isn't marked as still changing may later fall, or stop. By-products never return, one with a metal, Si or B but no C or H leaves no faster than its vapour pressure in that functional allows (where it isn't also a reactant, and the calculated solids and 100 Pa of O2 can make it up; RPBE's is often many powers of ten above the others', and can give false etching), and the face keeps its structure. In a cycle, residues stay on top and block the face, and a solid that their chemical potentials favour is only noted. The precursor was also run by itself, on the steps that all its cycles on this face share, and once more with its metal's carbides, nitrides, oxides and phosphides free to grow and one atomic layer of the film within reach. Any carbon of its own can also become graphite, with no barrier, in a third such run, and in no other. In those three its own O, and its N except on a nitride, are crowded as its other fragments are. No other solid has a surface of its own, so the model can miss the growth of an oxide that ends a real window. The cycles ended sooner only where they repeated exactly, or were very slow to integrate. Any others are marked as still changing if their deposit varied by over 5% plus 0.005 atoms a nm² in the last 30, unless they swing. A swing's mean can depend on the time steps. Bare foreign adatoms that are under 1e-20 a site name no solid, unless the face also holds islands of them, or bare carbon chains.", "crowding": "A fragment's binding weakens as in DFT's layers of it, or of one with the same two or more atoms other than H, and steeply beyond the densest, which a small cell can make too sharp for a large ligand. Any other, and NH3, is raised by the layer's spreading pressure times its van der Waals footprint, and if it's volatile by at most its binding. Any attraction in DFT's layers is left out, unless single atoms gather into islands. A gas with a calculated vapour pressure counts as volatile above 1e-4 Pa, a sharp switch that can itself start or stop the growth. Only this cycle's own layers lend their curves, so another cycle on this face may crowd the same fragment differently. A molecule that may lie on top of the layer takes almost no room, so one that evaporates slowly can pile up past a layer. A metal complex's saddle is raised as its reactants are, and any other by the mean of its two sides. There are no hydrogen bonds between unlike species, so NH3 and H2O are hindered too much. In 5678 of our rev-vdW-DF2 calculations of a fragment or a saddle in a layer of another, made after this rule was chosen, the mean rise was 0.52 eV, and 0.80 eV by this rule, whose mean error was 0.50 eV (77% of the rises' mean size). 40% of those layers were of O, CO, Cl or F, and 75% on pure metals. A full layer can jam, since a step's products need their whole size in it, which can give a false lack of growth. Growth can be very sensitive to those sizes: making one residue 7% smaller cut one cycle's a hundredfold, and giving fragments that differ only in H their own sizes, in place of one, moved some onsets by over 200 K, in several functionals alike. The model also assumes that H crowds only H, that bare metal atoms crowd only each other, that a co-reactant's own O, N, halogen, Si, B, Al or Zn species crowd only each other (but for O beside a halide or oxide precursor), and that all the rest crowd each other. In DFT's layers those groups do crowd each other. The assumption stands in for a real layer's defects and for reactions on top of it, so the groups' amounts can add up to more than a real face holds. One further run has a single group. Where a layer was calculated in two cells, and its lone fragment binds more strongly in the wider one than in the narrower, that gain is left out, as is any smaller repulsion."}, "checks_against_measurements": ["This model missed our pass mark against published processes (70% of each outcome right, and temperatures within 50 K, better than guessing their median and 75% in order). So did an earlier version, whose cases guided its changes. It ran at its own doses, on flat faces, and is fitted to no case, but wasn't built blind to any. Growth counted, self-limited or not, at any temperature that the paper tried, unless one foreign solid stayed favoured. The figures are rev-vdW-DF2's. Its new cases are too few for a pass. Of 6 processes that grew the metal, it grew it in 3, but all of those are just old cases with one more dose. In 6 that grew an oxide or a nitride, it grew no metal, but nothing else either. For 7 precursors, its temperatures of decomposition were a mean 219 K from the published ones (42% of the absolute temperature; +162 K with its sign), or 120 K (23%; +40 K) if their carbon can become graphite, against 85 K for guessing their median. Many of the published ones are only upper bounds, and one is disputed. On the old cases, which are no test of the changes, it grew the metal in 19 of the 24 that did (RPBE in 4, and rev-vdW-DF2 in 2 if every adsorbate crowds every other), and wrongly in 3 of the 11 that didn't. It was off by 78 K (16%; +58 K) in 18 lowest reported temperatures of growth, against 47 K for guessing, and by 267 K (50%; +255 K) in 8 of decomposition, or 126 K (24%; +37 K) with graphite, against 86 K. Temperatures outside 50 to 650 °C count as those ends, and without graphite 9 of the 15 precursors didn't decompose below 650 °C. Most of the processes that grew the metal burn the ligands of Ru, Rh or Ir, and none confirms the model's growth from a chloride, or of a silicide or an aluminide.", "Against the tabulated enthalpies of 26 whole reactions of 12 precursors (halides, carbonyls and RuO₄), for each molecule of precursor, the mean absolute error was 1.57 eV (47% of the mean size) in rev-vdW-DF2, 1.59 (47%) in r²SCAN+rVV10, 1.94 (57%) in optB88-vdW and 1.76 (52%) in RPBE. Every one was too far uphill in every method, so the methods' spread doesn't show this error. VASP repeated three of them in all but RPBE, and was a further 0.05 to 0.36 eV uphill (2% to 13% of the error). In rev-vdW-DF2, 93 differences between them of over 0.3 eV (5.1 on average) were 15% off, and 95% had the right sign. So rev-vdW-DF2 missed our pass mark (0.5 eV and 15%). For 3 that burn two precursors' ligands, the mean absolute error was 5.53 eV (8.9% of the mean size) in rev-vdW-DF2, 4.46 (7.1%) in r²SCAN+rVV10, 5.67 (9.1%) in optB88-vdW and 4.88 (7.8%) in RPBE. So rev-vdW-DF2 missed our pass mark (the same).", "Against 15 barriers of small molecules on Ru, Rh, Ir and NiAl, derived from measurements (three are those of functionals that match molecular beams, one of them RPBE), the mean absolute error was 0.41 eV (46% of the mean size) in rev-vdW-DF2, 0.50 (55%) in r²SCAN+rVV10, 0.35 (39%) in optB88-vdW and 0.16 (18%) in RPBE. On average rev-vdW-DF2 put the 7 from the gas 0.56 eV (77%) too low, the 5 splittings on the surface 0.29 eV (31%) too low and the 3 recombinations 0.28 eV (22%) too high. In rev-vdW-DF2, 29 differences between them of over 0.2 eV (0.87 on average) were 58% off, and 86% had the right sign. So rev-vdW-DF2 missed our pass mark (0.2 eV and 25%, with differences under 50% off and 85% right in sign). RPBE met it. Trends between faces are barely tested. No measured case had a halogen, a precursor or a large ligand, or was on Mo or a silicide.", "Against 9 binding energies of H, O and small molecules on Ru, Rh and Ir, derived from measurements, the mean absolute error was 0.33 eV (29% of the mean size) in rev-vdW-DF2, 0.49 (43%) in r²SCAN+rVV10, 0.33 (29%) in optB88-vdW and 0.29 (25%) in RPBE. In rev-vdW-DF2, all of them were too strong. RPBE's error is mostly that of NH₃ and two alkanes, which it binds too weakly or not at all. In rev-vdW-DF2, 7 differences between them of over 0.2 eV (0.61 on average) were 25% off, and 100% had the right sign. So rev-vdW-DF2 missed our pass mark (0.2 eV and 25%, with differences under 50% off and 85% right in sign). Trends between faces are barely tested. No measured case had a halogen, a precursor or a large ligand, or was on Mo or a compound."], "this_network": {"fragments": 72, "steps": {"with a saddle": 99, "with an estimated top": 3, "dropped, since a fragment of theirs falls apart by itself": 1}, "layers": 12}, "how_steps_are_given": "Each functional's list is the reaction energy and the barrier (electronic, in eV), and log10 of the rate constant per second at 200, 300 and 400 °C. All are for the bare face, and count from reactants that lie apart, so crowding changes them. A rate is the constant times each reactant's coverage, and a landing's is for one site at its dose's pressure. The bonds and the prefactor are rev-vdW-DF2's, and the prefactor goes with the electronic barrier at 300 °C. The lists of fastest steps rank only scissions, chosen transfers and desorption, and not additions or most other reverse steps, which may be faster.", "cycle": {"simulation": "rev-vdW-DF2's at 600 °C", "outcome": "self-limited growth, with solid C favoured", "its last cycle's balance for each Ir atom, to two figures, without traces but with side reactions, which an endless supply of gas can make huge": "Ir(hfac)(CO)2(g) + 9.6 CH3CH(CH3)OH(g) → Ir(s) + 3.5 CH3C(CH2)OH(g) + 6.1 CH3C(CH3)O(g) + 1.5 C2H2(g) + 4 CO(g) + 5.6 H2(g) + 6 HF(g)", "route": "One closed route along that cycle's net flows, for one unit of Ir. Others run beside it, so its net reaction needn't be the balance.", "net": {"reaction": "Ir(hfac)(CO)2(g) + 4 CH3CH(CH3)OH(g) → Ir(s) + 4 CH3C(CH3)O(g) + 3/2 C2H2(g) + 4 CO(g) + 6 HF(g)", "electronic energy, and free energy at 200, 300 and 400 °C with each gas at 1 bar, in eV": {"rev-vdW-DF2": [6.53, -2.43, -4.1, -5.77], "r²SCAN+rVV10": [7.55, -1.41, -3.08, -4.75], "optB88-vdW": [6.33, -2.63, -4.3, -5.98], "RPBE": [4.45, -4.51, -6.18, -7.85]}, "agreement": "The functionals agree on the sign at 300 °C, where they differ by up to 3.10 eV, or 70% of its mean size.", "by_other_methods": {"about": "Enthalpy at 298 K, partly from measurement. The gases and the solid's free atoms are in each method, in Gaussians, with rev-vdW-DF2's vibrations. The atoms condense by their elements' measured enthalpies of sublimation (CRC Handbook, 2000), and a compound forms from its elements in rev-vdW-DF2. It has no spin–orbit coupling, whose lowering of a heavy atom would put deposition further downhill. No rate or simulation uses it. Against the tabulated enthalpies of 12 reductions of gaseous halides and oxides by H₂, the mean absolute error was 0.46 eV (20% of the mean size) in ωB97M-V, 0.55 (23%) in ωB97M(2) and 0.35 (15%) in CCSD(T). So ωB97M-V missed our pass mark (0.5 eV and 15%). On the 26 reactions by which the slabs' methods were checked, the mean absolute error was 0.72 eV (21% of the mean size) in ωB97M-V, 0.85 (25%) in ωB97M(2) and 0.32 (9.4%) in CCSD(T). On the 3 that burn ligands, the mean absolute error was 1.68 eV (2.7% of the mean size) in ωB97M-V, 1.68 (2.7%) in ωB97M(2) and 0.32 (2.1%) in CCSD(T) (on the 1 that gave a value). No scored case had Rh or Ir.", "enthalpy_at_25_°C_eV": {"CCSD(T)": 4.0, "ωB97M-V": 4.32, "ωB97M(2)": 4.78}}}, "doses": [{"dose": "Ir(hfac)(CO)2", "sum": "Ir(hfac)(CO)2(g) + 2 C* → Ir(s) + 4 CO(g) + HF(g) + 5 CF*", "steps": [{"step": "Ir(hfac)(CO)2(g) → Ir(hfac)(CO)2*", "rev-vdW-DF2": [-2.85, 0.0, 3.6, 3.5, 3.5], "r²SCAN+rVV10": [-3.62, 0.0, 3.6, 3.5, 3.5], "optB88-vdW": [-2.84, 0.0, 3.6, 3.5, 3.5], "RPBE": [-0.07, 0.0, -2.3, -2.4, -2.4]}, {"step": "Ir(hfac)(CO)2* → Ir(hfac)(CO)* + CO*", "rev-vdW-DF2": [-0.17, 0.32, 9.6, 10.3, 10.7], "r²SCAN+rVV10": [-0.23, 0.28, 10.1, 10.6, 11.0], "optB88-vdW": [-0.2, 0.3, 9.8, 10.4, 10.8], "RPBE": [-0.38, 0.22, 10.6, 11.1, 11.4], "bonds_at_the_saddle": "Ir–C 2.92 Å", "log10_prefactor": 13.1}, {"step": "Ir(hfac)(CO)* → Ir(hfac)* + CO*", "rev-vdW-DF2": [-0.08, 0.44, 8.3, 9.2, 9.9], "r²SCAN+rVV10": [0.15, 0.65, 6.2, 7.4, 8.3], "optB88-vdW": [-0.07, 0.43, 8.5, 9.4, 10.0], "RPBE": [-1.31, 0.0, 13.0, 13.1, 13.1], "bonds_at_the_saddle": "Ir–C 2.72 Å", "log10_prefactor": 13.1}, {"step": "Ir(hfac)* → Ir(CF3C(O)CC(CF3)O)* + H*", "rev-vdW-DF2": [0.0, 1.24, 1.0, 2.9, 4.4], "r²SCAN+rVV10": [-0.38, 1.02, 3.4, 5.0, 6.1], "optB88-vdW": [0.13, 1.4, -0.7, 1.6, 3.2], "RPBE": [1.36, 2.58, -13.3, -8.8, -5.6], "bonds_at_the_saddle": "C–H 1.50 Å", "log10_prefactor": 13.9}, {"step": "Ir(CF3C(O)CC(CF3)O)* → Ir* + CF3C(O)CC(CF3)O*", "rev-vdW-DF2": [0.37, 1.01, 2.5, 4.5, 5.8], "r²SCAN+rVV10": [0.48, 1.1, 1.5, 3.6, 5.1], "optB88-vdW": [0.31, 0.95, 3.2, 5.0, 6.3], "RPBE": [0.12, 0.87, 4.0, 5.7, 6.8], "bonds_at_the_saddle": "Ir–O 2.61 Å", "log10_prefactor": 13.4}, {"step": "CF3C(O)CC(CF3)O* → CC(CF3)O* + CF3CO*", "rev-vdW-DF2": [-0.19, 0.61, 6.9, 7.9, 8.6], "r²SCAN+rVV10": [-0.28, 0.56, 7.4, 8.3, 9.0], "optB88-vdW": [-0.11, 0.7, 5.9, 7.1, 7.9], "RPBE": [-0.24, 0.77, 5.0, 6.4, 7.3], "bonds_at_the_saddle": "C–C 1.98 Å", "log10_prefactor": 13.2}, {"step": "CC(CF3)O* → CF3CO* + C*", "rev-vdW-DF2": [-0.12, 0.64, 6.4, 7.6, 8.4], "r²SCAN+rVV10": [-0.22, 0.62, 6.6, 7.8, 8.6], "optB88-vdW": [-0.13, 0.65, 6.3, 7.5, 8.4], "RPBE": [-0.18, 0.63, 6.5, 7.7, 8.5], "bonds_at_the_saddle": "C–C 2.04 Å", "log10_prefactor": 13.3}, {"step": "CF3CO* → CCF3* + O*", "times": "2", "rev-vdW-DF2": [-0.44, 1.4, -1.5, 1.0, 2.8], "r²SCAN+rVV10": [-0.5, 1.47, -2.3, 0.4, 2.2], "optB88-vdW": [-0.38, 1.46, -2.1, 0.5, 2.4], "RPBE": [-0.24, 1.62, -3.9, -0.9, 1.1], "bonds_at_the_saddle": "O–C 1.84 Å", "log10_prefactor": 13.3}, {"step": "CCF3* → CCF2* + F*", "times": "2", "rev-vdW-DF2": [0.48, 1.13, 1.0, 3.1, 4.5], "r²SCAN+rVV10": [0.43, 1.17, 0.5, 2.7, 4.2], "optB88-vdW": [0.47, 1.11, 1.2, 3.2, 4.7], "RPBE": [0.61, 1.31, -1.0, 1.4, 3.1], "bonds_at_the_saddle": "C–F 1.97 Å", "log10_prefactor": 13.0}, {"step": "CCF2* → CCF* + F*", "times": "2", "rev-vdW-DF2": [0.75, 0.89, 3.7, 5.3, 6.4], "r²SCAN+rVV10": [0.74, 0.89, 3.7, 5.3, 6.4], "optB88-vdW": [0.7, 0.86, 4.1, 5.6, 6.7], "RPBE": [0.74, 1.0, 2.5, 4.3, 5.6], "bonds_at_the_saddle": "C–F 1.92 Å", "log10_prefactor": 13.1}, {"step": "CCF* → CF* + C*", "times": "2", "note": "Its top is the highest of several saddles.", "rev-vdW-DF2": [-1.06, 0.51, 7.7, 8.6, 9.2], "r²SCAN+rVV10": [-1.18, 0.48, 8.1, 8.9, 9.5], "optB88-vdW": [-1.0, 0.59, 6.9, 7.9, 8.6], "RPBE": [-0.94, 0.6, 6.8, 7.8, 8.6], "bonds_at_the_saddle": "C–C 1.88 Å", "log10_prefactor": 13.1}, {"step": "C* + F* → CF*", "times": "3", "rev-vdW-DF2": [-0.6, 0.97, 2.4, 4.2, 5.5], "r²SCAN+rVV10": [-0.49, 1.09, 1.1, 3.1, 4.6], "optB88-vdW": [-0.56, 0.99, 2.1, 4.0, 5.3], "RPBE": [-0.67, 0.98, 2.3, 4.1, 5.4], "bonds_at_the_saddle": "C–F 1.87 Å", "log10_prefactor": 12.7}, {"step": "C* + O* → CO*", "times": "2", "rev-vdW-DF2": [-1.25, 1.87, -6.5, -3.0, -0.6], "r²SCAN+rVV10": [-1.18, 2.06, -8.5, -4.7, -2.0], "optB88-vdW": [-1.36, 1.87, -6.5, -3.0, -0.6], "RPBE": [-1.66, 1.83, -6.0, -2.6, -0.3], "bonds_at_the_saddle": "C–O 1.82 Å", "log10_prefactor": 13.4}, {"step": "CO* → CO(g)", "times": "4", "rev-vdW-DF2": [2.18, 2.18, -6.5, -2.7, 0.0], "r²SCAN+rVV10": [2.43, 2.43, -9.2, -4.8, -1.8], "optB88-vdW": [2.13, 2.13, -6.0, -2.3, 0.4], "RPBE": [1.8, 1.8, -2.5, 0.7, 2.9], "log10_prefactor": 16.5}, {"step": "F* + H* → HF*", "rev-vdW-DF2": [0.08, 0.58, 7.2, 8.2, 8.9], "r²SCAN+rVV10": [0.24, 0.68, 6.2, 7.3, 8.1], "optB88-vdW": [0.11, 0.63, 6.7, 7.8, 8.5], "RPBE": [-0.15, 0.62, 6.9, 7.9, 8.6], "bonds_at_the_saddle": "F–H 1.31 Å", "log10_prefactor": 13.3}, {"step": "HF* → HF(g)", "rev-vdW-DF2": [0.17, 0.17, 11.9, 12.1, 12.2], "r²SCAN+rVV10": [0.22, 0.22, 11.3, 11.6, 11.7], "optB88-vdW": [0.19, 0.19, 11.7, 11.9, 12.0], "RPBE": [0.03, 0.03, 13.0, 13.1, 13.1], "log10_prefactor": 13.5}, {"step": "Ir* → Ir(s)", "reaction_energy_eV": {"rev-vdW-DF2": -1.83, "r²SCAN+rVV10": -1.93, "optB88-vdW": -1.73, "RPBE": -1.72}}]}, {"dose": "CH3CH(CH3)OH", "sum": "4 CH3CH(CH3)OH(g) + 5 CF* → 4 CH3C(CH3)O(g) + 3/2 C2H2(g) + 5 HF(g) + 2 C*", "steps": [{"step": "CH3CH(CH3)OH(g) → CH3CH(CH3)OH*", "times": "4", "rev-vdW-DF2": [-0.86, 0.0, 5.0, 5.0, 4.9], "r²SCAN+rVV10": [-1.09, 0.0, 5.0, 5.0, 4.9], "optB88-vdW": [-0.91, 0.0, 5.0, 5.0, 4.9], "RPBE": [0.03, 0.03, 0.3, 0.6, 0.8]}, {"step": "CH3CH(CH3)OH* → CH3CH(CH3)O* + H*", "times": "4", "rev-vdW-DF2": [0.05, 0.71, 7.0, 8.0, 8.6], "r²SCAN+rVV10": [-0.05, 0.75, 6.6, 7.6, 8.3], "optB88-vdW": [0.05, 0.75, 6.6, 7.6, 8.3], "RPBE": [0.33, 0.9, 5.0, 6.3, 7.2], "bonds_at_the_saddle": "O–H 1.46 Å", "log10_prefactor": 14.2}, {"step": "CH3CH(CH3)O* → CH3C(CH3)O* + H*", "times": "4", "rev-vdW-DF2": [-0.27, 0.25, 12.0, 12.2, 12.4], "r²SCAN+rVV10": [-0.34, 0.25, 12.0, 12.2, 12.4], "optB88-vdW": [-0.19, 0.28, 11.7, 11.9, 12.1], "RPBE": [-0.04, 0.2, 12.5, 12.6, 12.7], "bonds_at_the_saddle": "C–H 1.54 Å", "log10_prefactor": 14.4}, {"step": "CH3C(CH3)O* → CH3C(CH3)O(g)", "times": "4", "rev-vdW-DF2": [0.82, 0.82, 10.6, 12.0, 13.0], "r²SCAN+rVV10": [1.09, 1.09, 7.7, 9.6, 10.9], "optB88-vdW": [0.81, 0.81, 10.7, 12.1, 13.0], "RPBE": [-0.49, 0.0, 13.0, 13.1, 13.1], "log10_prefactor": 19.2}, {"step": "CF* → C* + F*", "times": "5", "rev-vdW-DF2": [0.6, 1.57, -3.4, -0.5, 1.5], "r²SCAN+rVV10": [0.49, 1.59, -3.5, -0.6, 1.4], "optB88-vdW": [0.56, 1.55, -3.2, -0.3, 1.7], "RPBE": [0.67, 1.65, -4.2, -1.2, 0.9], "bonds_at_the_saddle": "C–F 1.87 Å", "log10_prefactor": 13.3}, {"step": "C* + H* → CH*", "times": "3", "rev-vdW-DF2": [-0.47, 0.63, 6.5, 7.6, 8.4], "r²SCAN+rVV10": [-0.37, 0.68, 6.0, 7.2, 8.1], "optB88-vdW": [-0.5, 0.66, 6.2, 7.3, 8.2], "RPBE": [-0.54, 0.62, 6.6, 7.7, 8.5], "bonds_at_the_saddle": "C–H 1.53 Å", "log10_prefactor": 13.2}, {"step": "2 CH* → C2H2*", "times": "3/2", "rev-vdW-DF2": [0.63, 1.26, -0.6, 1.8, 3.5], "r²SCAN+rVV10": [0.71, 1.31, -1.2, 1.3, 3.0], "optB88-vdW": [0.56, 1.23, -0.3, 2.0, 3.6], "RPBE": [0.58, 1.23, -0.3, 2.0, 3.6], "bonds_at_the_saddle": "C–C 2.33 Å", "log10_prefactor": 12.9}, {"step": "C2H2* → C2H2(g)", "times": "3/2", "rev-vdW-DF2": [3.06, 3.06, -14.7, -9.2, -5.3], "r²SCAN+rVV10": [3.38, 3.38, -18.1, -12.0, -7.7], "optB88-vdW": [2.89, 2.89, -13.0, -7.7, -4.0], "RPBE": [2.31, 2.31, -6.8, -2.6, 0.3], "log10_prefactor": 17.7}, {"step": "F* + H* → HF*", "times": "5", "values": "as above"}, {"step": "HF* → HF(g)", "times": "5", "values": "as above"}]}]}, "competing_reactions": {"fastest_steps_of_each_reactant_and_ligand": {"Ir(hfac)(CO)2*": [{"step": "Ir(hfac)(CO)2* → Ir(hfac)(CO)* + CO*", "values": "as above"}, {"step": "Ir(hfac)(CO)2* → Ir(CO)2* + hfac*", "note": "Its top is the highest of several saddles.", "rev-vdW-DF2": [0.14, 0.85, 4.2, 5.8, 6.9], "r²SCAN+rVV10": [0.12, 0.81, 4.6, 6.1, 7.2], "optB88-vdW": [0.18, 0.87, 3.9, 5.6, 6.7], "RPBE": [-0.08, 0.88, 3.9, 5.5, 6.7], "bonds_at_the_saddle": "Ir–O 2.31 Å", "log10_prefactor": 13.3}, {"step": "Ir(hfac)(CO)2* → Ir(CF3C(O)CC(CF3)O)(CO)2* + H*", "rev-vdW-DF2": [-0.1, 1.06, 3.5, 5.3, 6.6], "r²SCAN+rVV10": [-0.16, 1.05, 3.7, 5.4, 6.7], "optB88-vdW": [0.01, 1.18, 2.2, 4.2, 5.6], "RPBE": [-0.15, 1.0, 4.1, 5.8, 7.0], "bonds_at_the_saddle": "C–H 1.47 Å", "log10_prefactor": 14.6}, {"step": "Ir(hfac)(CO)2* → Ir(hfac)(CO)2(g)", "rev-vdW-DF2": [2.85, 2.85, -10.7, -5.4, -1.8], "r²SCAN+rVV10": [3.62, 3.62, -18.9, -12.2, -7.5], "optB88-vdW": [2.84, 2.84, -10.7, -5.4, -1.7], "RPBE": [0.07, 0.07, 13.0, 13.1, 13.1], "log10_prefactor": 19.6}], "CH3CH(CH3)OH*": [{"step": "CH3CH(CH3)OH* → CH3CH(CH3)OH(g)", "rev-vdW-DF2": [0.86, 0.86, 8.1, 9.6, 10.6], "r²SCAN+rVV10": [1.09, 1.09, 5.7, 7.6, 8.9], "optB88-vdW": [0.91, 0.91, 7.6, 9.1, 10.2], "RPBE": [-0.03, 0.0, 13.0, 13.1, 13.1], "log10_prefactor": 17.2}, {"step": "CH3CH(CH3)OH* → CH3CH(CH3)O* + H*", "values": "as above"}, {"step": "CH3CH(CH3)OH* → CH3C(CH3)OH* + H*", "rev-vdW-DF2": [-0.17, 0.8, 6.6, 7.8, 8.7], "r²SCAN+rVV10": [-0.3, 0.85, 6.1, 7.4, 8.4], "optB88-vdW": [-0.1, 0.86, 5.9, 7.3, 8.3], "RPBE": [0.25, 0.94, 5.1, 6.6, 7.7], "bonds_at_the_saddle": "C–H 1.86 Å", "log10_prefactor": 14.9}], "CO*": [{"step": "CO* → CO(g)", "values": "as above"}, {"step": "CO* → C* + O*", "rev-vdW-DF2": [1.25, 3.12, -20.5, -14.8, -10.8], "r²SCAN+rVV10": [1.18, 3.24, -21.8, -15.9, -11.8], "optB88-vdW": [1.36, 3.23, -21.7, -15.8, -11.7], "RPBE": [1.66, 3.49, -24.5, -18.1, -13.6], "bonds_at_the_saddle": "C–O 1.82 Å", "log10_prefactor": 12.6}], "hfac*": [{"step": "hfac* → CHC(CF3)O* + CF3CO*", "rev-vdW-DF2": [-0.39, 0.44, 8.8, 9.6, 10.2], "r²SCAN+rVV10": [-0.33, 0.55, 7.6, 8.6, 9.3], "optB88-vdW": [-0.39, 0.38, 9.4, 10.1, 10.6], "RPBE": [-1.02, 0.1, 12.4, 12.6, 12.7], "bonds_at_the_saddle": "C–C 2.14 Å", "log10_prefactor": 13.5}, {"step": "hfac* → CF3C(O)CC(CF3)O* + H*", "rev-vdW-DF2": [-0.09, 0.68, 7.6, 8.6, 9.4], "r²SCAN+rVV10": [-0.07, 0.7, 7.4, 8.5, 9.3], "optB88-vdW": [-0.1, 0.78, 6.6, 7.8, 8.6], "RPBE": [-0.44, 0.65, 7.9, 8.9, 9.6], "bonds_at_the_saddle": "C–H 1.54 Å", "log10_prefactor": 14.6}]}, "the_precursor_alone": {"about": "One dose and purge of the precursor on the clean face at 400 °C, in rev-vdW-DF2's simulation.", "gases_given_off_less_taken_up_per_nm2": {"CO(g)": 6.2, "Ir(hfac)(CO)2(g)": -3.1, "CF3CHO(g)": 2.1, "H2(g)": 0.48, "CO2(g)": 0.32, "HF(g)": 0.11, "O2(g)": 0.1}, "left_on_each_nm2": {"CF*": 4.5, "CF3C(O)CC(CF3)O*": 1.1, "O*": 0.77, "CC(CF3)O*": 0.41, "CF3CO*": 0.15}, "one_of_its_routes": "Ir(hfac)(CO)2(g) → Ir(s) + CF3C(O)CC(CF3)O* + 2 CO(g) + 1/2 H2(g)", "steps": [{"step": "Ir(hfac)(CO)2(g) → Ir(hfac)(CO)2*", "values": "as above"}, {"step": "Ir(hfac)(CO)2* → Ir(hfac)(CO)* + CO*", "values": "as above"}, {"step": "Ir(hfac)(CO)* → Ir(CO)* + hfac*", "note": "Its top is the highest of several saddles.", "rev-vdW-DF2": [0.27, 0.68, 5.7, 6.9, 7.8], "r²SCAN+rVV10": [0.24, 0.67, 5.9, 7.1, 7.9], "optB88-vdW": [0.35, 0.74, 5.1, 6.4, 7.4], "RPBE": [0.34, 0.74, 5.1, 6.4, 7.4], "bonds_at_the_saddle": "Ir–O 3.19 Å", "log10_prefactor": 13.0}, {"step": "hfac* → CF3C(O)CC(CF3)O* + H*", "values": "as above"}, {"step": "Ir(CO)* → Ir* + CO*", "rev-vdW-DF2": [0.11, 0.48, 7.4, 8.2, 8.8], "r²SCAN+rVV10": [0.08, 0.45, 7.6, 8.4, 9.0], "optB88-vdW": [0.12, 0.52, 6.9, 7.9, 8.5], "RPBE": [0.26, 0.73, 4.7, 6.0, 7.0], "bonds_at_the_saddle": "Ir–C 2.27 Å", "log10_prefactor": 12.4}, {"step": "CO* → CO(g)", "times": "2", "values": "as above"}, {"step": "2 H* → H2*", "times": "1/2", "rev-vdW-DF2": [0.96, 1.01, 4.0, 6.0, 7.3], "r²SCAN+rVV10": [1.18, 1.19, 2.2, 4.4, 6.0], "optB88-vdW": [0.88, 0.95, 4.7, 6.5, 7.8], "RPBE": [0.77, 0.93, 4.9, 6.7, 7.9], "bonds_at_the_saddle": "H–H 0.76 Å", "log10_prefactor": 14.9}, {"step": "H2* → H2(g)", "times": "1/2", "rev-vdW-DF2": [0.05, 0.05, 11.1, 11.0, 11.0], "r²SCAN+rVV10": [0.06, 0.06, 11.0, 10.9, 10.9], "optB88-vdW": [0.06, 0.06, 11.0, 10.9, 10.9], "RPBE": [-0.02, 0.0, 11.8, 11.6, 11.5], "log10_prefactor": 11.4}, {"step": "Ir* → Ir(s)", "values": "as above"}]}, "by_thermodynamics": {"about": "Each reactant's most favourable overall reaction by itself or with the film, whatever its rate, among the calculated solids and this network's gases, by rev-vdW-DF2's free energy at 300 °C.", "Ir(hfac)(CO)2": {"reaction": "Ir(hfac)(CO)2(g) → 5/6 IrF6(s) + 1/6 Ir(s) + 5 C(s) + 2 CO2(g) + HF(g)", "electronic energy, and free energy at 200, 300 and 400 °C with each gas at 1 bar, in eV": {"rev-vdW-DF2": [-0.59, -1.8, -2.03, -2.26], "r²SCAN+rVV10": [-0.62, -1.82, -2.05, -2.28], "optB88-vdW": [-0.9, -2.1, -2.33, -2.56], "RPBE": [0.02, -1.19, -1.42, -1.65]}, "agreement": "The functionals agree on the sign at 300 °C, where they differ by up to 0.91 eV, or 46% of its mean size."}, "CH3CH(CH3)OH": {"reaction": "CH3CH(CH3)OH(g) → 1/2 C(s) + 1/2 CO2(g) + 2 CH4(g)", "electronic energy, and free energy at 200, 300 and 400 °C with each gas at 1 bar, in eV": {"rev-vdW-DF2": [-0.65, -1.7, -1.89, -2.07], "r²SCAN+rVV10": [-0.63, -1.68, -1.87, -2.05], "optB88-vdW": [-0.7, -1.75, -1.94, -2.12], "RPBE": [-0.94, -1.99, -2.18, -2.36]}, "agreement": "The functionals agree on the sign at 300 °C, where they differ by up to 0.31 eV, or 16% of its mean size."}}, "decomposition_in_the_gas": {"method": "Single points in Gaussian bases in our DFT code, on PBE0-D3(BJ) structures, for the single steps that a search with the learned potential OrbMol-v2 found likeliest. Saddles have transition-state theory's rates, and bonds that break without one a ceiling, from rejoining at every collision. The rates are for 10 Pa of the vapour in 100 Pa of N2, and are forward ones alone, so less is lost where the products rejoin. Surfaces, chains and routes of several steps aren't counted, and can be far faster. Against 5 measured rates of silanes' and aluminium alkyls' eliminations at high pressure, the rates were off by a mean factor of 18.1 in ωB97M-V, 19.8 in PBE0-D3(BJ) and 86.0 in r²SCAN-D4. As free-energy barriers, in ωB97M-V, 8 differences between them of over 0.2 eV (0.68 on average) were 29% off, and 100% had the right sign. So ωB97M-V missed our pass mark (tenfold, with differences under 50% off and 85% right in sign). No transition metal's rate was checked, nor the slowing at low pressure. These rates aren't in the simulation.", "Ir(hfac)(CO)2": {"fastest_at_400_°C": "Ir(hfac)(CO)2 → Ir(hfac)(CO) + CO", "log10 of a ceiling on the calculated channels' forward rate per second at 200, 300 and 400 °C": {"ωB97M-V": [-11.9, -6.6, -2.9], "PBE0-D3(BJ)": [-14.6, -9.0, -4.9], "r²SCAN-D4": [-12.3, -7.7, -4.5], "ωB97M(2)": [-13.8, -8.2, -4.3], "CCSD(T)": [-13.0, -7.5, -3.6]}}, "CH3CH(CH3)OH": {"fastest_at_400_°C": "CH3CH(CH3)OH → CH3CHCH2 + H2O", "log10 of the calculated channels' forward rate per second at 200, 300 and 400 °C": {"ωB97M-V": [-16.1, -10.9, -7.3], "PBE0-D3(BJ)": [-15.7, -10.5, -6.9], "r²SCAN-D4": [-14.0, -9.2, -5.6], "ωB97M(2)": [-16.6, -11.3, -7.6], "CCSD(T)": [-16.9, -11.6, -7.8]}}}}, "simulated_growth": {"about": "Simulated every 25 °C. Growth is the metal's atoms a nm² in the last cycle, and counts from 0.15. It's unlimited, as in chemical vapour deposition, if it's over 30 or if a dose of the precursor by itself still deposits over a quarter as much after 200 to 1,900 s of it, on the shared steps, which lack any traps or routes that this cycle's add. That deposit may then still be changing, by tenfold or more. What one reactant deposits otherwise is named at about that share, and etching is a net loss of the metal. Such rates assume an endless supply of gas. Self-limited growth needn't be saturated, since the cycle may clear the residues that stop a reactant by itself. A window is where growth is self-limited, the metal's share of the deposit is within 9 at.% of the film's, the precursor doesn't go on depositing with its residues, and no foreign solid is named. One is named only if it's favoured at the end of every dose (in unlimited growth, of the precursor's), among the elements and the incomplete set of compounds, nearly all binary, that were calculated. The face also has to hold over one atom a nm² of each of its foreign elements, even if only in whole ligands, so a solid may be favoured within a window too. Of several, the one that gains most for each of its atoms is named, though another may be more stable. All four functionals put every checked deposition from a halide, a carbonyl or RuO4 too far uphill, by about half of its enthalpy's mean size, so a lack of growth, or etching, may be false even where they agree.", "doubt": "The precursor's carbon has no sink in the model's main runs, so any that stays shuts the face, and limits the growth by assumption. A lack of deposition by the precursor alone, or a window's upper end, is therefore no sign that it's stable. In the other limit, if its carbon can also become graphite with no barrier, which may be too easy, the precursor alone still stops up to 650 °C in rev-vdW-DF2. Other residues, or fragments that don't reach bare C, can still shut the face, so that is no sign of stability either.", "rev-vdW-DF2": {"outcomes": {"50 to 575 °C": "no growth of Ir, with solid C favoured", "600 to 650 °C": "self-limited growth, with solid C favoured"}, "°C": [100, 150, 200, 250, 300, 350, 400], "Ir in a cycle": [0, 0.0076, 0, 0, 0, 0, 0], "Ir from the precursor alone, with no sink for its carbon": [0, 0.011, 0, 0, 0, 0, 0], "Ir from the precursor alone, if its residues can form solids, and its carbon graphite, with no barrier": [0, 0.013, 0, 0, 0, 0, 0], "still_changing_in_the_last_cycle": "150 °C", "earlier_cycles_that_did_grow_where_the_last_doesn't,_if_ten_or_more": {"200 °C": 11}, "C left in broken ligands by its first dose": [6.0, 6.3, 6.9, 11, 12, 12, 11], "at_400_°C_where_the_cycles_give_no_growth": {"left_on_each_nm2": {"CF*": 8.5, "O*": 2.8, "CCF3*": 0.43, "CF3C(O)CC(CF3)O*": 0.37}}}, "r²SCAN+rVV10": {"outcomes": {"50 to 600 °C": "no growth of Ir, with solid C favoured", "625 to 650 °C": "self-limited growth, with solid C favoured"}, "°C": [100, 150, 200, 250, 300, 350, 400], "Ir in a cycle": [0, 0.0064, 0, 0, 0, 0, 0], "Ir from the precursor alone, with no sink for its carbon": [0, 0, 0, 0, 0, 0, 0], "Ir from the precursor alone, if its residues can form solids, and its carbon graphite, with no barrier": [0, 0, 0.0057, 0, 0, 0, 0], "still_changing_in_the_last_cycle": "175 °C", "C left in broken ligands by its first dose": [6.8, 6.3, 6.6, 8.8, 12, 12, 12], "at_400_°C_where_the_cycles_give_no_growth": {"left_on_each_nm2": {"CF*": 8.6, "O*": 2.7, "CF3C(O)CC(CF3)O*": 0.48, "CCF3*": 0.18}}}, "optB88-vdW": {"outcomes": {"50 to 575 °C": "no growth of Ir, with solid C favoured", "600 to 650 °C": "self-limited growth, with solid C favoured"}, "°C": [100, 150, 200, 250, 300, 350, 400], "Ir in a cycle": [0, 0, 0, 0, 0, 0, 0], "Ir from the precursor alone, with no sink for its carbon": [0, 0.016, 0, 0, 0, 0, 0], "Ir from the precursor alone, if its residues can form solids, and its carbon graphite, with no barrier": [0, 0.018, 0, 0, 0, 0, 0], "still_changing_in_the_last_cycle": "150 °C", "earlier_cycles_that_did_grow_where_the_last_doesn't,_if_ten_or_more": {"175 °C": 12}, "where_the_layer_swings_from_cycle_to_cycle_so_that_the_last_ones'_mean_is_given": "575 to 600 °C", "C left in broken ligands by its first dose": [6.4, 6.5, 7.6, 12, 13, 13, 12], "at_400_°C_where_the_cycles_give_no_growth": {"left_on_each_nm2": {"CF*": 7.5, "O*": 3.0, "CF3C(O)CC(CF3)O*": 0.69, "CCF3*": 0.41}}}, "RPBE": {"outcomes": {"50 to 575 °C": "no growth of Ir", "600 to 650 °C": "no growth of Ir, with solid C favoured"}, "°C": [100, 150, 200, 250, 300, 350, 400], "Ir in a cycle": [0, 0, 0, 0, 0, 0, 0], "Ir from the precursor alone, with no sink for its carbon": [0, 0, 0, 0, 0, 0, 0], "Ir from the precursor alone, if its residues can form solids, and its carbon graphite, with no barrier": [0, 0, 0, 0, 0, 0, 0], "C left in broken ligands by its first dose": [0, 0, 0, 0, 0, 0, 0], "at_400_°C_where_the_cycles_give_no_growth": {"left_on_each_nm2": {"C*": 0.49}, "most_limiting_step": "The face is still slowly filling with C, of which the doses remove less than they bring."}}, "rev-vdW-DF2, if every adsorbate crowds every other": {"50 to 650 °C": "no growth of Ir, with solid C favoured"}}, "one_simulated_cycle": {"about": "Cycle 8 of rev-vdW-DF2's simulation at 600 °C, on each nm². Only the largest amounts are given.", "doses": [{"dose": "Ir(hfac)(CO)2", "gases_given_off_less_taken_up": {"CO(g)": 0.75, "Ir(hfac)(CO)2(g)": -0.19, "HF(g)": 0.071, "H2(g)": 0.045, "C2H2(g)": 0.013}, "left_after_its_purge": {"CF*": 9.2, "C*": 0.41, "C2*": 0.12}}, {"dose": "CH3CH(CH3)OH", "gases_given_off_less_taken_up": {"CH3CH(CH3)OH(g)": -1.8, "CH3C(CH3)O(g)": 1.1, "HF(g)": 1.1, "H2(g)": 1.0, "CH3C(CH2)OH(g)": 0.65, "C2H2(g)": 0.27}, "left_after_its_purge": {"CF*": 8.2, "C*": 0.89, "C2*": 0.15}}]}, "simulated_window_up_to_400_°C": {"rev-vdW-DF2": "none", "r²SCAN+rVV10": "none", "optB88-vdW": "none", "RPBE": "none", "agreement": "No functional has one.", "rev-vdW-DF2, if every adsorbate crowds every other": "none"}}